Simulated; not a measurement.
{"formula": "C20H26N4O6", "space_group": "P-1", "property": "electric field gradients and quadrupole couplings", "method": {"name": "r²SCAN+rVV10", "program": "dft", "known_error": "In our tests on 74 crystals, 83 quadrupole couplings of various elements lay typically 10% from the measured ones, and within 25% four times in five, though small ones can be far off."}, "notes": ["The gradients are for atoms at rest. Vzz is the tensor's principal value of largest size. A coupling is the size of eQVzz/h, for the isotope's tabulated quadrupole moment Q (Stone, IAEA, INDC(NDS)-0833, 2021). A site's number counts its element's sites in the structure's order.", "Our tests had no ²H, and no ¹⁴N in a molecule. Where water or a CH₃, NH₃ or NH₄ group turns, a measured coupling is an average, and can be far smaller.", "The remaining notes are on the crystal's structure and ground state.", "In a crystal of molecules, the gap in r²SCAN+rVV10 was typically 35 to 45% narrower than by G₀W₀ in our tests."], "caution": "Some of these results are doubtful; see the notes after them.", "structure": {"cell": {"a": 5.017, "b": 5.311, "c": 18.057, "alpha": 95.81, "beta": 97.57, "gamma": 91.71}, "sites": [["C", "2i", 0.0453, 0.133, 0.348], ["C", "2i", 0.1183, 0.8466, 0.5878], ["C", "2i", 0.1441, 0.2952, 0.8184], ["C", "2i", 0.1803, 0.1299, 0.8731], ["C", "2i", 0.2904, 0.6183, 0.5798], ["C", "2i", 0.31, 0.2811, 0.7625], ["C", "2i", 0.3825, 0.9557, 0.8706], ["C", "2i", 0.414, 0.6128, 0.5069], ["C", "2i", 0.4638, 0.0475, 0.1883], ["C", "2i", 0.443, 0.7755, 0.9276], ["H", "2i", -0.0233, 0.8531, 0.5365], ["H", "2i", -0.0098, 0.4338, 0.818], ["H", "2i", 0.0557, 0.1391, 0.918], ["H", "2i", 0.0534, 0.7573, 0.9508], ["H", "2i", 0.1672, 0.4447, 0.5802], ["H", "2i", 0.3149, 0.9236, 0.3076], ["H", "2i", 0.2829, 0.5833, 0.0038], ["H", "2i", 0.2441, 1.0217, 0.5931], ["H", "2i", 0.2545, 0.6157, 0.4593], ["H", "2i", 0.2854, 0.4086, 0.7191], ["H", "2i", 0.3083, 0.1831, 0.1942], ["H", "2i", 0.4495, 0.6238, 0.6278], ["H", "2i", 0.465, 0.2111, 0.4921], ["O", "2i", 0.032, 0.2728, 0.2981], ["O", "2i", 0.2071, 0.9409, 0.3523], ["O", "2i", 0.3307, 0.3164, 0.0627], ["N", "2i", 0.2481, 0.7196, 0.9678], ["N", "2i", 0.4994, 0.8889, 0.2409]], "relaxed_in": "r²SCAN+rVV10", "starting_structure": "a measured one from the Crystallography Open Database"}, "values": {"sites": {"C1": {"Vzz_1e21_V_per_m2": 3.94, "asymmetry": 0.81}, "C2": {"Vzz_1e21_V_per_m2": 0.54, "asymmetry": 0.23}, "C3": {"Vzz_1e21_V_per_m2": 3.09, "asymmetry": 0.05}, "C4": {"Vzz_1e21_V_per_m2": 3.74, "asymmetry": 0.14}, "C5": {"Vzz_1e21_V_per_m2": 0.52, "asymmetry": 0.99}, "C6": {"Vzz_1e21_V_per_m2": 3.63, "asymmetry": 0.7}, "C7": {"Vzz_1e21_V_per_m2": 2.18, "asymmetry": 0.55}, "C8": {"Vzz_1e21_V_per_m2": -0.44, "asymmetry": 0.75}, "C9": {"Vzz_1e21_V_per_m2": 3.46, "asymmetry": 0.6}, "C10": {"Vzz_1e21_V_per_m2": 3.71, "asymmetry": 0.33}, "H1": {"Vzz_1e21_V_per_m2": 2.74, "asymmetry": 0.04, "isotope": "2H", "quadrupole_coupling_size_MHz": 0.189, "highest_NQR_line_MHz": 0.144}, "H2": {"Vzz_1e21_V_per_m2": 2.88, "asymmetry": 0.04, "isotope": "2H", "quadrupole_coupling_size_MHz": 0.199, "highest_NQR_line_MHz": 0.151}, "H3": {"Vzz_1e21_V_per_m2": 2.84, "asymmetry": 0.06, "isotope": "2H", "quadrupole_coupling_size_MHz": 0.196, "highest_NQR_line_MHz": 0.15}, "H4": {"Vzz_1e21_V_per_m2": 3.26, "asymmetry": 0.17, "isotope": "2H", "quadrupole_coupling_size_MHz": 0.225, "highest_NQR_line_MHz": 0.178}, "H5": {"Vzz_1e21_V_per_m2": 2.73, "asymmetry": 0.02, "isotope": "2H", "quadrupole_coupling_size_MHz": 0.189, "highest_NQR_line_MHz": 0.142}, "H6": {"Vzz_1e21_V_per_m2": 1.92, "asymmetry": 0.17, "isotope": "2H", "quadrupole_coupling_size_MHz": 0.133, "highest_NQR_line_MHz": 0.105}, "H7": {"Vzz_1e21_V_per_m2": 2.9, "asymmetry": 0.19, "isotope": "2H", "quadrupole_coupling_size_MHz": 0.201, "highest_NQR_line_MHz": 0.16}, "H8": {"Vzz_1e21_V_per_m2": 2.7, "asymmetry": 0.03, "isotope": "2H", "quadrupole_coupling_size_MHz": 0.187, "highest_NQR_line_MHz": 0.142}, "H9": {"Vzz_1e21_V_per_m2": 2.71, "asymmetry": 0.04, "isotope": "2H", "quadrupole_coupling_size_MHz": 0.187, "highest_NQR_line_MHz": 0.142}, "H10": {"Vzz_1e21_V_per_m2": 2.72, "asymmetry": 0.05, "isotope": "2H", "quadrupole_coupling_size_MHz": 0.188, "highest_NQR_line_MHz": 0.143}, "H11": {"Vzz_1e21_V_per_m2": 2.74, "asymmetry": 0.04, "isotope": "2H", "quadrupole_coupling_size_MHz": 0.189, "highest_NQR_line_MHz": 0.144}, "H12": {"Vzz_1e21_V_per_m2": 2.71, "asymmetry": 0.01, "isotope": "2H", "quadrupole_coupling_size_MHz": 0.187, "highest_NQR_line_MHz": 0.141}, "H13": {"Vzz_1e21_V_per_m2": 2.72, "asymmetry": 0.03, "isotope": "2H", "quadrupole_coupling_size_MHz": 0.188, "highest_NQR_line_MHz": 0.142}, "O1": {"Vzz_1e21_V_per_m2": -14.7, "asymmetry": 0.07, "isotope": "17O", "quadrupole_coupling_size_MHz": 9.1, "highest_NQR_line_MHz": 2.73}, "O2": {"Vzz_1e21_V_per_m2": 12.2, "asymmetry": 0.14, "isotope": "17O", "quadrupole_coupling_size_MHz": 7.58, "highest_NQR_line_MHz": 2.26}, "O3": {"Vzz_1e21_V_per_m2": -13.6, "asymmetry": 0.54, "isotope": "17O", "quadrupole_coupling_size_MHz": 8.4, "highest_NQR_line_MHz": 2.4}, "N1": {"Vzz_1e21_V_per_m2": -5.96, "asymmetry": 0.34, "Vzz_axis": "at 85° to the line to its nearest atom, an H", "isotope": "14N", "quadrupole_coupling_size_MHz": 2.95, "highest_NQR_line_MHz": 2.46}, "N2": {"Vzz_1e21_V_per_m2": -8.44, "asymmetry": 0.26, "Vzz_axis": "at 60° to its shortest bond (to C)", "isotope": "14N", "quadrupole_coupling_size_MHz": 4.17, "highest_NQR_line_MHz": 3.4}}}, "ground_state": {"method": "r²SCAN+rVV10", "program": "dft", "energy_above_hull_meV_per_atom": 139, "magnetic_order": "none"}, "notes_on_the_results": {"notes": ["By Löwdin's projections, N1's p orbital along the axis of Vzz holds 1.62 electrons, and the two across it 1.30 each on average; N2's p orbital along the axis of Vzz holds 1.55 electrons, and the two across it 1.17 each on average. These counts move charge from anions to cations, so they compare only between sites with like neighbours, and to about 0.03 electron. In our tests such counts followed large changes of a gradient, but not always those of about 10%.", "Where the asymmetry is near 1, Vzz's sign and axis say little.", "The remaining notes are on the crystal's structure and ground state.", "Its volume ends 7% smaller than in the measured structure from which it began. The calculation leaves out thermal and zero-point expansion."]}, "run_times": {"this_property": ["r²SCAN+rVV10 single point with electric field gradients (56 atoms, 98 k-points): 37 s on 16 vCPUs (Intel Xeon).", "r²SCAN+rVV10 single point (56 atoms, 98 k-points): 54 s on 16 vCPUs (Intel Xeon).", "Together these used 24 vCPU-minutes."]}}